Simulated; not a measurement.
{"material": "amorphous La₀.₉Tm₀.₁O₁.₅ on 4H-SiC", "family": "amorphous insulators on GaN and silicon carbide", "design": {"channel": "4H-SiC", "host": "La", "guest": "Tm", "share": 0.1, "nitrogen": 0}, "what": "band alignment of amorphous La₀.₉Tm₀.₁O₁.₅ on 4H-SiC(0001)", "method": "The line-up is the mean of 3 stacks in r²SCAN, and the insulator's edges are the median of 5 vibrating cells in dielectric-dependent PBE0. All were quenched with the learned potential PET-MAD. The channel's edges are HSE06's, with spin–orbit coupling. The code is our DFT code, but for the channel's lattice and spin–orbit shift and the permittivity, which are VASP's. The interfaces are abrupt, with no interlayer. A stack has a gap if r²SCAN gives it over 0.3 eV at its one k-point. The others are averaged in, and the barriers are unsound if they are the majority. VASP is version 6.6.1, in our patched build r9 for the channel, and its unpatched build for the permittivity. Stacks and cells of the glass are tested by their structures, with limits of our own, and those that fail are left out of the means. A stack fails if no chain of bonds leads through its insulator, if it holds a molecule of N₂, or if it partly crystallised. A cell of the glass fails for either of the last two reasons, and also counts as partly crystallised if neighbouring cations' bond-order vectors q₆ overlap by over 0.5 on average. One with a bond between two anions is also run in r²SCAN on 2×2×2 k-points, and fails unless it has a gap of at least 0.5 eV there. Any that fail several tests are counted under only one. The method's own check against measurements was made without these tests. The optical permittivity is from r²SCAN in VASP.", "check_against_measurements": {"summary": "Barriers for holes were compared with 18 photoemission values from three groups, mostly of simple oxides on GaN. A change of insulator within one group's values was 0.63 eV off, against 1.03 eV for predicting no change, but among the metal oxides alone it was hardly better than predicting no change. Barriers for electrons failed the same check (1.6 eV off, no better than no change), and oxynitrides, the interface's own dipole and the other properties are unchecked.", "properties": {"barrier for holes": {"bar": "missed, with an error in a change of 0.63 eV, where 0.5 was allowed and predicting no change gives 1.03", "least_change_taken_as_resolved": "0.65 eV"}}, "failed": {"barrier for electrons": "an error in a change of 1.63 eV, against a bar of 0.50 and 1.60 for predicting no change"}}, "known_limit": "Against 12 measured cases on GaN and SiC, ten of this method's conduction edges were within about 0.8 eV, as often high as low. MgO's was about 3 eV too low, and that of an oxide of Al and Ti 1.5 eV too high. So a change in the barrier for electrons between insulators was no better than predicting none. Where our DFT code holds a lanthanide's 4f shell in the core, it uses pslibrary's PAW files with an added f projector. That projector was set by agreement with VASP, so a repeat in VASP isn't wholly independent.", "caveats": ["The learned potential treated Tm as Lu. DFT has Tm with its 4f shell in the core, so the edges leave out any 4f levels.", "By our own rule, a cell is partly crystallised if its cations' strongest Bragg peak is over half a perfect crystal's. Glassy ones have 0.15 to 0.4 of it, and some lie between.", "The hybrid's gaps of these glasses can miss those of real films by about 2 eV either way. Silica's is 9.9 eV against a measured 8.9 (Afanas'ev and Stesmans, 2000), and MgO's barriers on GaN are 2.3 eV for holes and 0.1 for electrons, against a measured 1.2 and 2.8 (Supardan and colleagues, 2019)."], "percent_of_stacks_with_a_gap": null, "channel_gap_ev": 3.137, "values": {"electron_barrier_ev": null, "hole_barrier_ev": null, "insulator_gap_ev": 5.08, "density_g_cm3": 6.177, "optical_permittivity": 4.092}, "standard_errors_of_sampling": {"electron_barrier_ev": null, "hole_barrier_ev": null, "insulator_gap_ev": 0.058, "density_g_cm3": 0.057, "optical_permittivity": 0.036}, "tests_of_the_structures": {"stacks": {"calculated": 10, "passed": 3, "partly_crystallised": 7}, "cells_of_the_glass": {"calculated": 6, "passed": 5, "partly_crystallised": 1}}, "definitions": "The barrier for holes is the channel's valence edge less the insulator's, and that for electrons is the insulator's conduction edge less the channel's. By our own rule, the glass's valence edge passes over one filled level for every 20 anions, which in oxides usually puts it 0.2 to 0.7 eV under the highest, and with nitrogen can put it further. Its conduction edge passes over up to as many empty levels that are spread over fewer than ten atoms.", "notes_on_the_results": {"why_null": "Values of percent_of_stacks_with_a_gap, electron_barrier_ev and hole_barrier_ev that aren't known to be sound are left out."}, "run_times": ["r²SCAN and HSE06 on the channel's crystal in our DFT code (8 atoms): 8 s on 16 vCPUs (Intel Xeon).", "melt, quench and vibrations of the glass with PET-MAD, 6 runs (95 atoms): 990 to 1,668 s each on 4 vCPUs (AMD EPYC, Intel Xeon).", "r²SCAN relaxation of the glass in our DFT code, 6 runs (95 atoms): 172 to 1,456 s each on 16 vCPUs (AMD EPYC, Intel Xeon).", "levels of the glass in our DFT code, once with HSE06 and twice with dielectric-dependent PBE0, 6 runs (95 atoms): 275 to 495 s each on 16 vCPUs (AMD EPYC, Intel Xeon).", "melt and quench of the insulator on the channel with PET-MAD, 10 runs (265 atoms): 951 to 2,254 s each on 16 vCPUs (AMD EPYC, Intel Xeon).", "r²SCAN relaxation of the stack in our DFT code, 10 runs (361 atoms): 263 to 1,034 s each on 16 vCPUs (AMD EPYC, Intel Xeon)."]}